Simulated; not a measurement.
{"formula": "BaMgMnTe3", "space_group": "Cmcm", "property": "magnetic ground state among collinear orders", "method": {"name": "r²SCAN+rVV10", "program": "dft", "known_error": "On insulators without a U in our tests, it told rightly whether a magnet has a net moment or is an antiferromagnet in 124 of 135, missed measured ordered moments by 0.4 μB on average, and gave an order to 9 of 22 that really have none. Its competing phases and elements may have used one too. Put on one zero, their energies agreed within 0.13 meV per atom in nine of ten, but about one magnetic run in fifty ended in another state."}, "notes": ["The moments are spins alone, and a site's is that within a sphere whose radius is about 0.4 of its atom's shortest bond.", "The values with spin–orbit coupling rest on a further run, with no atom moved and the spins started along c. All the others leave it out.", "Without a U, the gap in r²SCAN+rVV10 of a compound with moments on an open d shell can be several times too narrow.", "With spin–orbit coupling a gap in r²SCAN+rVV10 is usually too narrow, so it needn't be nearer the real one than the gap without."], "caution": "Some of these results are doubtful; see the notes after them.", "values": {"magnetic_order": "antiferromagnetic", "kind_of_order_is_decided_in_this_method": true, "net_moment_μB_per_formula_unit": 0.0, "site_moments_μB": {"Mn": [4.25, -4.25]}, "with_spin_orbit": {"sizes_of_spin_moments_μB": {"Mn": 4.24}}, "without_it_on_the_same_k_points": {"sizes_of_spin_moments_μB": {"Mn": 4.25}}, "list_of_orders": [{"order": "the ground state's order (spins opposed in all of the Mn–Mn pairs at 4.49 Å, none at 5.61 Å and half at 7.81 Å)", "energy_meV_per_magnetic_atom": -59}, {"order": "spins opposed in all of the Mn–Mn pairs at 4.49 Å, half at 5.61 Å and half at 7.81 Å", "energy_meV_per_magnetic_atom": -54}, {"order": "spins opposed in all of the Mn–Mn pairs at 4.49 Å, all at 5.61 Å and half at 7.81 Å", "energy_meV_per_magnetic_atom": -50}, {"order": "spins opposed in none of the Mn–Mn pairs at 4.49 Å, all at 5.61 Å and none at 7.81 Å", "energy_meV_per_magnetic_atom": -29}, {"order": "parallel spins", "energy_meV_per_magnetic_atom": 0}]}, "structure": {"cell": {"a": 4.47, "b": 14.937, "c": 11.098}, "sites": [["Ba", "4c", 0, 0.2454, 0.25], ["Mg", "4a", 0, 0, 0], ["Mn", "4c", 0, 0.5301, 0.25], ["Te", "4c", 0, 0.9273, 0.25], ["Te", "8f", 0, 0.3665, 0.5525]], "relaxed_in": "r²SCAN+rVV10", "starting_structure": "a calculated one from the Open Quantum Materials Database"}, "ground_state": {"method": "r²SCAN+rVV10", "program": "dft", "energy_above_hull_meV_per_atom": 23}, "notes_on_the_results": {"notes": ["By their coarse meshes of k-points, the list's energies can be several meV off.", "Spins are opposed in all of the Mn–Mn pairs at 4.47 Å and in none at 5.62 Å. The spins form alternating (110) layers, 4.3 Å apart.", "This is the lowest state found from nine collinear starts. The list's distances and energies, per Mn, are from rougher runs with fewer k-points, on the structure relaxed from parallel spins. With the two compared states relaxed and with the full k-points, this state lies 61 meV per Mn below parallel spins. The list leaves out further states, from −28 up.", "The ground state's band edges weren't searched for again with spin–orbit coupling, so its gap with that may be too wide."]}}